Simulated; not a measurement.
{"formula": "HgSn3SbP", "space_group": "P2_1/m", "property": "Mössbauer parameters", "of": {"nucleus": "121Sb"}, "method": {"name": "r²SCAN+rVV10", "program": "dft", "known_error": "In our tests its isomer shifts missed 16 measured ones by 0.5 mm/s on average, and its quadrupole couplings missed 83 measured ones of various elements, three of them Sb's, by 10% in the median."}, "notes": ["The parameters are for atoms at rest. Velocities are for the γ ray of 37.13 keV. The coupling is eQVzz, for the ground level's tabulated quadrupole moment Q of −543 mb (Stone, IAEA, INDC(NDS)-0833, 2021).", "The isomer shift is against InSb, from the density at the nucleus by a straight line that is fitted to the measured shifts of 16 sites. In our tests that line put InSb itself at +0.47 mm/s, and not at zero. How well it ranks similar crystals hasn't been tested.", "Spin–orbit coupling is left out, which can move the gradients at and beside Hg, Sn and Sb. In our tests it moved some heavy elements' by next to nothing, and Bi's in Bi₂Se₃ by over half."], "caution": "Some of these results are doubtful; see the notes after them.", "structure": {"cell": {"a": 7.206, "b": 4.022, "c": 11.468, "beta": 102.54}, "sites": [["Hg", "2e", 0.1435, 0.25, 0.179], ["Sn", "2e", 0.0674, 0.25, 0.6812], ["Sn", "2e", 0.546, 0.25, 0.6796], ["Sn", "2e", 0.7359, 0.25, 0.0147], ["Sb", "2e", 0.7364, 0.25, 0.4455], ["P", "2e", 0.3799, 0.25, 0.8709]], "relaxed_in": "r²SCAN+rVV10", "starting_structure": "a calculated one from the Alexandria database"}, "values": {"sites": {"Sb": {"isomer_shift_mm_per_s": -1.31, "quadrupole_coupling_mm_per_s": -0.49, "Vzz_1e21_V_per_m2": 1.12, "asymmetry": 0.09, "Vzz_axis": "at 52° to its shortest bond (to Sn)"}}}, "ground_state": {"method": "r²SCAN+rVV10", "program": "dft", "energy_above_hull_meV_per_atom": 83, "magnetic_order": "none"}, "notes_on_the_results": {"notes": ["At Sb, a coarser mesh of k-points changes the quadrupole coupling by 0.08 mm/s.", "By Löwdin's projections, Sb's valence shell holds 1.68 s and 3.35 p electrons, of which the p orbital along the axis of Vzz holds 1.11 electrons, and the two across it 1.12 each on average. These counts move charge from anions to cations, so they compare only between sites with like neighbours, and to about 0.03 electron. In our tests an imbalance of under 0.2 electron followed the gradient poorly. In a few test crystals an s electron was worth about −19 mm/s of shift, and a p electron +1."]}, "run_times": {"this_property": ["r²SCAN+rVV10 single point with electric field gradients, 2 runs (12 atoms): 15 s (294 k-points) and 31 s (594 k-points) on 16 vCPUs (AMD EPYC).", "r²SCAN+rVV10 single point (12 atoms, 294 k-points): 23 s on 16 vCPUs (AMD EPYC).", "Together these used 18 vCPU-minutes."]}}